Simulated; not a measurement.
{"title": "Diffusion of Pd through Ti₂AlN, by Al vacancies", "series": ["Guests in Ti₂AlN, on the Al site", "Pd in conducting nitrides, on a metal's site"], "method": "Plane-wave PAW DFT in our DFT code, in a neutral periodic cell of the ideal crystal, of fixed size, at 0 K, with no zero-point energy or spin–orbit coupling. The learned potential PET-OMat-S 1.0 proposed starting structures, and gives none of the values. r²SCAN relaxed them with quicker settings: a 2×2×2 k-mesh, a smearing of 0.2 eV, coarser grids, larger cores for a host's late metals, and plane waves that fade out around 390 eV. r²SCAN's energies are single points at those structures, on a 6×6×5 mesh (interpolated from a coarser one) with that cutoff at 510 eV and a search for lower electronic and magnetic states, and are extrapolated from a smearing of 0.1 eV to none. PBEsol, RPBE and optB86b-vdW gave single points on the coarse mesh, with spin only where r²SCAN has moments and with those structures stretched to each one's own lattice, and take r²SCAN's correction for the mesh.", "search": "The potential found 10 forms and tried 34 paths between them. r²SCAN then made 10 relaxations, screened the saddles that could matter by single points, and made 4 climbing-image elastic bands, from bent starts. No saddle's vibrations were calculated. The search allows one vacancy, within 5.9 Å of the guest, and at most one host atom on a wrong site, so it leaves out clusters of vacancies. This is diffusion through the perfect lattice, while in a real film grain boundaries are often much faster.", "definitions": "The migration barrier is the highest saddle of the lowest path found on which the guest can travel without end, over the defect's lowest form. The pair has to travel as a whole, so the vacancy must also get round the guest, or leave it and come back. A binding energy is positive where the two attract. The activation energies are the highest saddle over the lone guest on its site, with and without the cost of making the vacancy, and hold at low temperature while few guests are paired. But where a vacancy costs less than the binding energy, most guests on these sites are paired in equilibrium, so the one with equilibrium vacancies counts from the pair, and equals the migration barrier. Clusters aren't allowed for. A guest that prefers another sort of site has to pay that difference too. A removed host atom joins its own pure element (hexagonal close-packed Ti; face-centred cubic Al; N₂ gas), so energies for different sites aren't for one equilibrium. A relaxation volume is by how much the defect would swell the crystal at a fixed shape (which the bulk modulus also assumes), and directions are on the conventional cell's three axes.", "known_errors": "Against measurements, the main method's activation energies with equilibrium vacancies, taken at a pure element's chemical potential or midway between the two and not at these records' narrower limits, were 51% off on average (2.25 eV, and at worst 101% too high, for Mo in MoSi₂) for 10 cases in TiC, ZrC, NbC, NiAl, MoSi₂, TiSi₂, CoSi₂ and TiN, and 9 were too high. That misses our mark for the values. The other functionals erred alike. The cell's size and the search's limits explain a part. The rest, which wasn't tested, is probably that real samples are off stoichiometry, and diffuse by clusters of defects or along boundaries. So diffusion in a real film may be many decades faster. The barrier wasn't checked apart from the other terms. In tests, a final mesh 1.6 times as dense moved 9 barriers by 0.01 eV on average (0.4% of their size, and 0.03 eV at most), and 21 vacancies' formation energies by 0.03 eV on average (1.4% of their size, and 0.13 eV at most). Cells of twice the size moved 14 barriers by 0.09 eV on average (3.0% of their size, and 0.39 eV at most), and 12 vacancies' formation energies by 0.07 eV on average (2.3% of their size, and 0.29 eV at most). VASP in our DFT code's place moved 7 barriers by 0.01 eV on average (0.3% of their size, and 0.02 eV at most), and 4 vacancies' formation energies by 0.01 eV on average (0.3% of their size, and 0.02 eV at most). The search can miss a lower path or form. Of 53 routes that a test searched again, twice as hard and with other potentials, 4 ended with a saddle or a resting form over 0.1 eV lower, and 2 with one that much higher, by up to 23% of the barrier. Binding energies are less sure in proportion. The denser mesh moved 7 of them by 0.03 eV on average (9% of their size, and 0.06 eV at most), and the larger cells moved 10 by 0.04 eV (10%, and 0.14 eV at most).", "host": {"name": "Ti₂AlN", "structure": "layered MAX phase", "space_group": "P6_3/mmc (194)", "r²SCAN lattice constants, Å": [2.977, 2.977, 13.621], "r²SCAN bulk modulus, GPa": 167, "supercell": "128 sites, at least 11.91 Å from their images", "formation energy, eV per atom": {"r²SCAN": -1.3, "PBEsol": -1.29, "RPBE": -1.07, "optB86b-vdW": -1.28}, "r²SCAN mean Bader charges, e": {"Ti": 1.36, "Al": -0.84, "N": -1.88}}, "values": {"migration barrier, eV": {"r²SCAN": 0.84, "PBEsol": 0.81, "RPBE": 0.75, "optB86b-vdW": 0.76}, "vacancy's formation energy, eV": {"against pure Al": {"r²SCAN": 3.28, "PBEsol": 3.17, "RPBE": 2.95, "optB86b-vdW": 3.13}}, "activation energy with equilibrium vacancies, eV": {"against pure Al": {"r²SCAN": 4.11, "PBEsol": 4.04, "RPBE": 3.74, "optB86b-vdW": 3.95}}, "binding energy of the lowest pair, eV": {"r²SCAN": 0.01, "PBEsol": -0.06, "RPBE": -0.04, "optB86b-vdW": -0.05}, "activation energy at a fixed concentration of vacancies, eV": {"r²SCAN": 0.83, "PBEsol": 0.87, "RPBE": 0.79, "optB86b-vdW": 0.82}, "r²SCAN binding energy of a pair 5.16 Å apart, eV": -0.02, "the path's highest hop that moves the guest": {"in which": "the guest moves 3.18 Å", "its top over the lowest pair, eV": {"r²SCAN": 0.76, "PBEsol": 0.71, "RPBE": 0.63, "optB86b-vdW": 0.65}}, "directions": "That barrier is for travel within the (0 0 1) plane or any equivalent. No way in all three dimensions was established. A vacancy that goes further than 5.9 Å from the guest wasn't tried, and might open more directions at that barrier.", "agreement": "r²SCAN, PBEsol, RPBE and optB86b-vdW put the migration barrier from 0.75 to 0.84 eV, a spread of 11% of r²SCAN's value."}, "rates": {"about": "Each is log₁₀ of a rate in s⁻¹, as ν exp(−E/kT) with that functional's energy. ν is 4.1 THz, the frequency in a sine-shaped well of the limiting hop's r²SCAN height, length and mass. That leaves out the entropy and the number of equivalent hops, which can add two or more decades, and an error of 0.1 eV is 0.75 decades at 400 °C.", "one pair's passages over the highest saddle": {"100 °C": {"r²SCAN": 1.2, "PBEsol": 1.6, "RPBE": 2.5, "optB86b-vdW": 2.3}, "400 °C": {"r²SCAN": 6.3, "PBEsol": 6.5, "RPBE": 7.0, "optB86b-vdW": 6.9}, "800 °C": {"r²SCAN": 8.6, "PBEsol": 8.8, "RPBE": 9.1, "optB86b-vdW": 9.0}}}, "the lowest form, in r²SCAN": {"form": "The guest is on a site of Al, 0.1 Å from its centre. Empty site: Al (3.1 Å from the guest).", "guest's nearest atoms' distances, Å": {"Ti": [2.81, 2.81, 2.85, 2.85, 2.86, 2.86], "Al": [2.83, 2.85, 2.86, 2.86, 3.0]}, "guest's Bader charge, e": -1.97, "guest's Bader volume, Å³": 26.7, "guest's moment, μB": 0.03, "relaxation volume, Å³": 0.1, "atoms around the guest (x y z from it, Å)": "Ti -0.05 1.64 2.28; Ti -0.05 1.64 -2.28; Al 1.42 2.44 0.00; Ti 1.44 -0.94 2.27; Ti 1.44 -0.94 -2.27; Al 2.85 -0.07 0.00; Al -1.52 2.42 0.00; Ti -1.52 -0.94 2.23; Al 1.27 -2.56 0.00; Ti -1.52 -0.94 -2.23; Al -2.99 -0.07 0.00"}, "the highest saddle, in r²SCAN": {"on a hop in which": "an atom of Al moves 2.96 Å", "that atom's nearest atoms' distances, Å": {"Al": [2.56, 2.78], "Ti": [2.63, 2.63, 2.97, 2.97, 3.05, 3.05]}, "guest's nearest atoms' distances, Å": {"Ti": [2.81, 2.81, 2.83, 2.83, 2.88, 2.88], "Al": [2.81, 2.83, 2.86, 2.92, 3.0]}, "guest's moment, μB": 0.0, "relaxation volume, Å³": 2.5, "atoms around the guest (x y z from it, Å)": "Ti -0.09 1.65 2.27; Ti -0.09 1.65 -2.27; Al 1.40 2.44 0.00; Ti 1.40 -0.93 -2.27; Ti 1.40 -0.93 2.27; Al 2.83 -0.07 0.00; Al 1.27 -2.56 0.00; Ti -1.59 -0.94 -2.21; Ti -1.59 -0.94 2.21; Al -1.52 2.49 0.00; Al -2.99 0.18 0.00"}, "path": {"about": "Energies here are r²SCAN's with the quicker settings, over form A, which is the lowest with the final ones. These hops can be repeated without end, and each round advances the guest by 2.58 Å along [1 -1 0] on average.", "forms": {"A": {"energy, eV": 0.0, "form": "The guest is on a site of Al, 0.1 Å from its centre. Empty site: Al (3.1 Å from the guest)."}, "B": {"energy, eV": 0.02, "form": "The guest is on a site of Al, 0.01 Å from its centre. Empty site: Al (5.2 Å from the guest)."}}, "hops": [{"from": "A", "to": "B", "in which": "an atom of Al moves 2.96 Å", "top, eV": 0.81}, {"from": "B", "to": "A", "in which": "an atom of Al moves 2.96 Å", "top, eV": 0.81}, {"from": "A", "to": "A", "in which": "the guest moves 3.18 Å", "top, eV": 0.72}, {"from": "A", "to": "A", "in which": "an atom of Al moves 2.65 Å", "top, eV": 0.33}]}, "run_times": ["r²SCAN relaxation of the perfect supercell, in our DFT code (128 atoms): 70 s on 16 vCPUs (AMD EPYC).", "r²SCAN single points at the full cutoff, on the fine mesh with a search for lower electronic states, and on the coarse mesh, in our DFT code, 2 runs (127 to 128 atoms): 373 to 1,413 s each on 32 vCPUs (AMD EPYC).", "single points in PBEsol, RPBE, optB86b-vdW, in our DFT code, 2 runs (127 to 128 atoms): 147 to 1,229 s each on 8 vCPUs (AMD EPYC).", "relaxations of a reference crystal or molecule in each functional, in our DFT code, 10 runs (1 to 8 atoms): 6 to 39 s each on 8 vCPUs (AMD EPYC, Intel Xeon).", "a search for forms and paths with the learned potential PET-OMat-S 1.0, which only proposes structures (127 atoms): 364 s on 8 vCPUs (AMD EPYC).", "a stretch of the search for the lowest path, which is many r²SCAN relaxations and elastic bands, in our DFT code (127 atoms): 140 s on one H100.", "r²SCAN single points at the full cutoff, on the fine mesh with a search for lower electronic states, and on the coarse mesh, in our DFT code, 6 runs (127 to 128 atoms): 41 to 87 s each on one H100.", "single points in PBEsol, RPBE, optB86b-vdW, in our DFT code, 2 runs (127 to 128 atoms): 12 to 72 s each on one H100.", "a search for single sites' forms with the learned potential PET-OMat-S 1.0, which only proposes structures, 2 runs (127 to 128 atoms): 96 to 326 s each on 4 vCPUs (AMD EPYC).", "r²SCAN relaxations of one site, in our DFT code, 2 runs (127 to 128 atoms): 125 to 142 s each on 8 vCPUs (AMD EPYC, AMD EPYC 9755)."]}